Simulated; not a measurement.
{"formula": "FePO4", "space_group": "Pnma", "property": "magnetocrystalline anisotropy and orbital moments", "method": {"name": "r²SCAN with spin–orbit coupling, in the projected form, by second variation, without the spins' canting", "program": "dft", "known_error": "On insulators with first-row d³ or high-spin d⁵ ions in our tests, it missed the measured anisotropy by up to 0.35 meV per magnetic atom. On eight of those in the DFT code, second variation missed by up to 0.13 meV, which was half of that crystal's measured value, and gave the wrong sign for one with a tiny anisotropy. r²SCAN has no unique form for spins that can tilt. On 60 random magnets with small cells, in the DFT code but with older PAW data and coarser k-meshes, the spin–orbit part in its multicollinear form, which we trust less, differed from the projected form's by a median of 21%, and had the other sign for 6."}, "notes": ["The anisotropy is for 0 K, and includes the dipolar energy. We haven't tested the orbital moments against measurements.", "An element's sites are numbered as they come in the structure.", "The remaining notes are on the crystal's structure and ground state.", "A crystal with this formula and space group has been made, but this one began from another, predicted structure, and needn't have the same arrangement of atoms.", "In our tests on oxides, the gap in r²SCAN with a U missed measured ones by 0.5 eV on average, and was about as often too wide as too narrow.", "r²SCAN+U can choose the wrong magnetic order, or give one to a crystal that really has none."], "caution": "Some of these results are doubtful; see the notes after them.", "structure": {"cell": {"a": 8.643, "b": 6.509, "c": 4.721}, "sites": [["Fe", "4a", 0, 0, 0], ["P", "4c", 0.1767, 0.25, 0.4728], ["O", "4c", 0.1196, 0.25, 0.7844], ["O", "4c", 0.3575, 0.25, 0.4418], ["O", "8d", 0.1213, 0.0551, 0.3275]], "relaxed_in": "r²SCAN+U (U = 2.5 eV on Fe)", "starting_structure": "a calculated one from the Alexandria database"}, "values": {"anisotropy_constant_MJ_per_m3": 0.037, "anisotropy_energy_meV_per_magnetic_atom": 0.016, "easy_axis": "c", "hard_axis": "b", "direction_is_clear_of_the_known_error": false, "orbital_moments_μB": {"spins along c": {"Fe": 0.015}, "spins along a": {"Fe": 0.014}}}, "ground_state": {"method": "r²SCAN+U", "program": "dft", "energy_above_hull_meV_per_atom": 9, "magnetic_order": "antiferromagnetic"}, "notes_on_the_results": {"notes": ["In the calculated order, spins are opposed in all of the Fe–Fe pairs at 3.25 Å. The real crystal's pattern can be another.", "Spin–orbit coupling is added to the collinear state by second variation. In r²SCAN the spin moments within atomic spheres are Fe ±3.87, O3 ±0.10 μB. This calculation leaves out the U, so its moments and gap differ from the ground state's. Without spin–orbit coupling, and on a rough k-mesh, the gap is about 1.6 eV.", "The easiest direction comes out as c. Spins along a cost 0.0155 meV per magnetic atom more, and along b, the hardest, 0.0277. The barrier between the first two is K = 0.0374 MJ/m³, to within about 0.0001 from the k-points and their smearing. K is less than semilocal functionals usually miss by in an insulator, so which direction is easier isn't settled.", "In meV per magnetic atom, the energy along a less that along c is made of +0.0050 from spin–orbit coupling in second variation and +0.0106 from the dipolar fields between the atoms (without a sample's shape). Half the change in each element's spin–orbit energy is Fe +0.0164, P +0.0013, O −0.0118. That splits what two elements cause together equally between them, and would add up to the first part if second order were exact.", "Orbital moments are means over a site's atoms, projected on orthogonalised (Löwdin) atomic orbitals, in second variation, and positive where parallel to the atom's spin.", "The elements' parts nearly cancel, so second variation may be far off a self-consistent result.", "The dipolar part is summed over the spin density of the run without spin–orbit coupling. It leaves out each atom's field on itself, taking an atom to be all the points that lie nearest to it. With touching spheres as the atoms, it would be +0.0055 meV per magnetic atom, in place of +0.0106.", "In its projected form, r²SCAN sees the spin density only along the direction that is being tested, so a tilt of the spins away from that direction has no exchange field. Symmetry lets the spins cant when they lie along some of these directions. The projected form leaves out the energy of that canting, which can exceed the whole anisotropy, and reverse its sign. Second variation in the multicollinear form, which includes canting but can also give an ion a false anisotropy, above all one of spin ½, would make the whole energy along a less that along c +0.0396 meV per magnetic atom, in place of +0.0155, and b the easiest direction.", "The finest k-mesh has 432 points, with a smearing of 0.05 eV. The directions are compared by their free energies at that smearing. The PAW data and the cutoff, of 594 eV, are the defaults of the DFT code.", "The remaining notes are on the crystal's structure and ground state.", "The crystal lies 9 meV per atom above another structure of this formula, one from the Materials Project in space group P-1."]}, "run_times": {"this_property": ["r²SCAN single point (24 atoms, 54 k-points, spin-polarised): 28 s on 4 vCPUs (Intel Xeon).", "NumPy and SciPy, dipolar sum over the spin density: 21 s on 4 vCPUs (Intel Xeon).", "r²SCAN single point with force-theorem magnetic anisotropy, continued from the converged state, 2 runs (24 atoms, 54 k-points, 432-point k-mesh for the non-self-consistent bands, spin-polarised): 5.0 to 6.0 min each on 4 vCPUs (Intel Xeon).", "Together these used 47 vCPU-minutes."]}}